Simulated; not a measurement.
{"formula": "CoGeS", "space_group": "P2_1/c", "property": "electric field gradients and quadrupole couplings", "method": {"name": "r²SCAN", "program": "dft", "known_error": "In our tests on 74 crystals, 83 quadrupole couplings of various elements lay typically 10% from the measured ones, and within 25% four times in five, though small ones can be far off."}, "notes": ["The gradients are for atoms at rest. Vzz is the tensor's principal value of largest size. A coupling is the size of eQVzz/h, for the isotope's tabulated quadrupole moment Q (Stone, IAEA, INDC(NDS)-0833, 2021)."], "caution": "The crystal's structure or ground state is in some doubt; see the notes after the results.", "structure": {"cell": {"a": 5.699, "b": 5.673, "c": 5.723, "beta": 112.07}, "sites": [["Co", "4e", 0.2082, 0.0106, 0.1983], ["Ge", "4e", 0.3555, 0.6344, 0.1257], ["S", "4e", 0.1534, 0.1296, 0.8191]], "relaxed_in": "r²SCAN", "starting_structure": "a calculated one from the Alexandria database"}, "values": {"sites": {"Co": {"Vzz_1e21_V_per_m2": -5.25, "asymmetry": 0.18, "Vzz_axis": "along its bonds to Ge and S", "isotope": "59Co", "quadrupole_coupling_size_MHz": 53.3, "highest_NQR_line_MHz": 11.4}, "Ge": {"Vzz_1e21_V_per_m2": 12.5, "asymmetry": 0.66, "isotope": "73Ge", "quadrupole_coupling_size_MHz": 59.3, "highest_NQR_line_MHz": 9.52}, "S": {"Vzz_1e21_V_per_m2": 4.83, "asymmetry": 0.47, "isotope": "33S", "quadrupole_coupling_size_MHz": 8.11, "highest_NQR_line_MHz": 4.2}}}, "ground_state": {"method": "r²SCAN", "program": "dft", "energy_above_hull_meV_per_atom": 22, "magnetic_order": "none"}, "notes_on_the_results": {"notes": ["By Löwdin's projections, Co's d orbitals hold 7.94 electrons, and dxy + dx²−y² − (dxz + dyz)/2 − dz² is −0.15, with z along the axis of Vzz. These counts move charge from anions to cations, so they compare only between sites with like neighbours, and to about 0.03 electron. A positive imbalance makes Vzz more positive, but uneven p orbitals, which aren't counted, often outweigh it.", "The remaining notes are on the crystal's structure and ground state.", "Learned potentials relaxed some other structures of this formula and put them higher, and DFT didn't calculate them, so one may still be lower.", "In r²SCAN, a gap as narrow as this crystal's is often half the real one, or less."]}, "run_times": {"this_property": ["r²SCAN single point with electric field gradients (12 atoms, 252 k-points): 21 s on 4 vCPUs (AMD EPYC).", "r²SCAN single point (12 atoms, 252 k-points): 45 s on 4 vCPUs (AMD EPYC).", "Together these used 4.4 vCPU-minutes."]}}